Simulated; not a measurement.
{"formula": "HfCo4Ga", "space_group": "F-43m", "property": "optical response and colour of a metal", "method": {"name": "r²SCAN", "program": "dft", "known_error": "In our tests on 21 metals, its reflectance near 633 nm missed the measured one by 4 percentage points in the median, but by 19 to 28 in copper, TiN and AuAl₂, and in an earlier test by 38 in VN."}, "notes": ["The spectrum is that of independent particles, without local fields or spin–orbit coupling. The free electrons' damping isn't calculated, but taken as 0.1 eV. The transitions between bands are smeared by 0.1 eV, and their lifetimes, which would smooth peaks and dips, are left out.", "A reflectance is a flat surface's at normal incidence, and the colour is that of its mirror reflection in daylight. They and ε are means over polarisations. The film is free-standing and has that mean ε, and the sunlight is AM1.5G. The sphere is far smaller than the wavelength, and a value for a range is a mean over photon energy.", "These are the figures of the magnetic order that is given, and can change much with that order. The plasma energy and colour can be far off if the moments are false.", "The lowest plasmon is taken as the first energy at which ε₁ rises through zero with an ε₂ under 2, or under 5 if that zero is sharp. The strongest peak of energy loss can lie far higher. Over 8 eV ε₁ often grazes zero, so the plasmon can be many eV wide, and another zero could have counted. Its energy hasn't been tested against measurement.", "The remaining notes are on the crystal's structure and ground state.", "r²SCAN puts the magnetic metals Cr, Fe and Co too low in energy beside many of their compounds, so one that has been made can seem unstable, most of all where that element is among its competing phases.", "r²SCAN can give a metal moments that are too large, or that the real one lacks, and can choose the wrong order."], "structure": {"cell": {"a": 6.773}, "sites": [["Hf", "4a", 0, 0, 0], ["Co", "16e", 0.6254, 0.6254, 0.6254], ["Ga", "4c", 0.25, 0.25, 0.25]], "relaxed_in": "r²SCAN", "starting_structure": "a calculated one from the Alexandria database"}, "values": {"unscreened_plasma_energy_of_free_electrons_eV": 3.4, "lowest_plasmon_eV": 16.68, "interband_onset_eV": null, "reflectance_percent": {"450 nm": 54, "550 nm": 59, "633 nm": 63, "650 nm": 62}, "permittivity_at_633_nm": {"ε1": -2.5, "ε2": 33}, "interband_ε2": {"0.5 eV": 52, "0.75 eV": 45, "1 eV": 46, "1.25 eV": 39, "1.5 eV": 35, "2 eV": 31, "3 eV": 18, "5 eV": 10}, "plasmonic_quality_−ε1/ε2_at_633_nm": 0.08, "colour_CIELAB": {"L*": 82, "a*": 2, "b*": 5, "C*": 5}, "sunlight_absorbed_by_an_opaque_piece_percent": 40, "daylight_through_a_10_nm_film_percent": 18, "absorption_of_a_small_sphere_in_water_um2_per_um3": {"400 to 700 nm": 12, "700 to 1350 nm": 3.6}, "mean_interband_ε2_from_800_to_2500_nm": 43}, "ground_state": {"method": "r²SCAN", "program": "dft", "energy_above_hull_meV_per_atom": 102, "magnetic_order": "ferromagnetic"}, "notes_on_the_results": {"notes": ["The mean ε₁ first rises through zero at 0.51 eV, but with an ε₂ of 60 that is too damped to count as a plasmon. The lowest zero that is sharp, or has little loss, is the plasmon at 16.68 eV.", "The mean ε₂ of the transitions between bands is already over 1 at 0.3 eV, the lowest energy that is looked at, so no onset is given. A clear window, in which it stays under 1 just above the plasmon, is looked for only where the plasmon lies under 5 eV.", "The absorption of a small sphere of it in water has no strong, clear peak between 0.5 and 5 eV, but rises to 53 μm² per μm³ by 5 eV. The sphere's plasmon needs ε₁ near −3.5 and a small ε₂."]}, "run_times": {"this_property": ["r²SCAN single point with independent-particle optics (6 atoms, 12×12×12 k-mesh, 108 bands, k·p interpolation between the k-points, spin-polarised): 1.7 min on 4 vCPUs (AMD EPYC)."]}}